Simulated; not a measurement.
{"formula": "SrTc2O8", "space_group": "R-3", "property": "refractive index and optical absorption", "method": {"name": "r²SCAN by independent particles, moved to HSE06's gap, without excitons, local fields, phonons or spin–orbit coupling", "program": "dft", "known_error": "In our tests on 54 crystals with direct gaps over 1.2 eV, it missed the refractive index measured below the gap by 3% on average, while Abbe numbers were about a quarter too high, and absorption near the edge was often only half the measured."}, "notes": ["The onsets share the error of HSE06's gap. In our tests on 35 oxides of early transition metals to which it gave over 4 eV, HSE06's gap was always wider than the measured one, mostly an edge of absorption, by 1.0 eV on average.", "Coordinates of k are in the reciprocal axes of the conventional cell.", "The remaining notes are on the crystal's structure and ground state.", "The gap in r²SCAN is typically 20 to 30% too narrow, by our tests."], "structure": {"cell": {"a": 7.022, "c": 12.597}, "sites": [["Sr", "3a", 0, 0, 0], ["Tc", "6c", 0, 0, 0.337], ["O", "6c", 0, 0, 0.201], ["O", "18f", 0.0605, 0.2534, 0.6164]], "relaxed_in": "r²SCAN", "starting_structure": "a calculated one from the Alexandria database"}, "values": {"refractive_index_at_long_wavelengths": 2.0, "electronic_permittivity": 4.01, "refractive_index_at_589_nm": 2.07, "refractive_index_at_589_nm_by_polarisation": {"across c": 2.08, "along c": 2.05}, "birefringence_at_long_wavelengths": 0.028, "birefringence_at_589_nm": 0.034, "abbe_number": 20, "onset_of_direct_absorption_at_1_per_μm_eV": 4.7, "onset_above_band_gap_eV": 0.05, "onset_of_direct_absorption_at_10_per_μm_eV": 4.77, "direct_absorption_at_589_nm_per_μm": 0, "efficiency_of_an_ideal_solar_cell_0.5_μm_thick_by_direct_absorption_percent": 0.0}, "ground_state": {"method": "r²SCAN", "program": "dft", "energy_above_hull_meV_per_atom": 0, "magnetic_order": "none"}, "notes_on_the_results": {"notes": ["Every transition is moved up by 1.03 eV, which makes the least direct gap 4.69 eV, as in HSE06. The band gap in HSE06 is 4.65 eV, and without phonons nothing is absorbed between the two.", "The transition across r²SCAN's least direct gap, at a point near k = (0.34, 0.13, 0.58), is weak: its Kane energy 2|p|²/m is 0.06 eV, as a mean over polarisations (0.06 across c and 0.04 along c). No transition at that point up to 3.0 eV higher has a mean Kane energy of 1 eV. But absorption is strong just above that gap, so the transition across the least direct gap doesn't describe the edge.", "The polarisations' onsets lie close together: their spread, from where one reaches 1 per μm to where all do, is 0.01 eV.", "Up to 12 eV, the mean ε₂, smoothed by 0.1 eV, has peaks of 9.8 at 5.2 eV, 4.8 at 7.7 eV, 7.0 at 9.4 eV and 3.7 at 11.2 eV.", "The remaining notes are on the crystal's structure and ground state.", "The crystal's relaxation began in space group P-1 with 11 atoms in the primitive cell, and ended within 0.03 Å of the higher symmetry of space group R-3."]}, "run_times": {"this_property": ["HSE06 single point with band energies (11 atoms, 36 k-points, bands at 12 k-points): 34 s on 16 vCPUs (Intel Xeon).", "r²SCAN single point with independent-particle optics (11 atoms, 96 k-points, 97 bands, k·p interpolation between the k-points): 68 s on 4 vCPUs (Intel Xeon).", "r²SCAN single point with independent-particle optics (11 atoms, 96 k-points, 1 k-point for the optics, 36 empty bands): 39 s on 4 vCPUs (Intel Xeon).", "Together these used 16 vCPU-minutes."]}}